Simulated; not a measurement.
{"formula": "Cd2GeO4", "space_group": "Pnma", "property": "refractive index and optical absorption", "method": {"name": "r²SCAN by independent particles, moved to HSE06's gap, without excitons, local fields, phonons or spin–orbit coupling", "program": "dft", "known_error": "In our tests on 54 crystals with direct gaps over 1.2 eV, it missed the refractive index measured below the gap by 3% on average, while Abbe numbers were about a quarter too high, and absorption near the edge was often only half the measured."}, "notes": ["The onsets share the error of HSE06's gap. In our tests on 31 oxides and halides of Zn, Cd, Ga, In, Ge, Sn or Sb, HSE06's gap was nearly always narrower than the measured one, by 0.55 eV on average.", "The remaining notes are on the crystal's structure and ground state.", "The gap of an oxide of Zn, Cd, In or tetravalent Sn in r²SCAN is often half the real one."], "values": {"refractive_index_at_long_wavelengths": 1.9, "electronic_permittivity": 3.59, "refractive_index_at_589_nm": 1.94, "refractive_index_at_589_nm_by_polarisation": {"along a": 1.92, "along b": 1.94, "along c": 1.96}, "birefringence_at_long_wavelengths": 0.046, "birefringence_at_589_nm": 0.046, "abbe_number": 25, "onset_of_direct_absorption_at_1_per_μm_eV": 3.57, "onset_above_band_gap_eV": 0.75, "onset_of_direct_absorption_at_10_per_μm_eV": 4.28, "direct_absorption_at_589_nm_per_μm": 0, "efficiency_of_an_ideal_solar_cell_0.5_μm_thick_by_direct_absorption_percent": 1.3}, "structure": {"cell": {"a": 11.179, "b": 6.597, "c": 5.22}, "sites": [["Cd", "4a", 0, 0, 0], ["Cd", "4c", 0.2197, 0.25, 0.4883], ["Ge", "4c", 0.4017, 0.25, 0.933], ["O", "4c", 0.0471, 0.25, 0.7105], ["O", "4c", 0.4038, 0.25, 0.2668], ["O", "8d", 0.1652, 0.539, 0.2801]], "relaxed_in": "r²SCAN", "starting_structure": "a measured one from the Crystallography Open Database"}, "measured": ["The measured optical gap is 3.15 eV, taken as an indirect transition, at an unstated temperature, from photoelectrolysis spectra, taken here to be of the form with space group Pnma (Koffyberg and Benko, Applied Physics Letters, 1980).", "A measured optical gap includes the effect of vibrations, which usually narrow it, by as much as 1 eV in the widest gaps. The exciton's binding lowers it too, and only some calculations include that. It can lie above a calculated one where the gap is indirect or forbidden, or where it is read from a Tauc plot, which depends on the kind of transition that is assumed."], "ground_state": {"method": "r²SCAN", "program": "dft", "energy_above_hull_meV_per_atom": 0, "magnetic_order": "none"}, "notes_on_the_results": {"notes": ["Every transition is moved up by 1.06 eV, which makes the least direct gap 2.81 eV, as in HSE06. That is also its band gap.", "The transition across r²SCAN's least direct gap, at Γ, is forbidden or nearly so: its Kane energy 2|p|²/m is under 0.01 eV. The first transition at that point whose mean Kane energy is 1 eV or more lies 0.73 eV higher.", "Direct absorption that is under 1 per μm, but can still matter in a thick piece, begins at the least direct gap of 2.81 eV.", "Some polarisation reaches 1 per μm at 3.54 eV, and at 3.81 eV all of them do, a spread of 0.27 eV. By axis, it is first reached at 3.54 eV along a, 3.61 eV along b and 3.81 eV along c.", "Up to 10 eV, the mean ε₂, smoothed, has a peak of 2.8 at 8.3 eV.", "Sunlight (AM1.5G) offers 3.0 mA/cm² above the band gap of 2.81 eV, of which a film 500 nm thick on a mirror, with no reflection at its front, absorbs 0.6. With only the radiative loss of a perfect absorber with that gap, a film's efficiency would be 1.3%."]}, "run_times": {"this_property": ["HSE06 single point with band energies (28 atoms, 30 k-points, bands at 7 k-points): 45 s on 16 vCPUs (AMD EPYC).", "r²SCAN single point with independent-particle optics, 2 runs (28 atoms, 48 k-points): 52 s (1 k-point for the optics, 40 empty bands) and 22 min (83 empty bands) on 4 vCPUs (Intel Xeon).", "Together these used 1.7 vCPU-hours."]}}